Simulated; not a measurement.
{"formula": "Mg2ZnSe2S", "space_group": "Cmc2_1", "property": "point defect", "of": {"defect": "Zn vacancy"}, "method": {"name": "r²SCAN supercell at one k-point, searched from several starting structures in PBEsol, corrected for its size, and set against HSE06's band edges", "program": "VASP 6.6.1, with our DFT code for the band edges and the permittivity, and pydefect 0.10.1 for the correction"}, "notes": ["Charges from +4 to −2 were calculated, in a supercell of 48 atoms whose images lie 9.6 Å apart. There, at one mean-value k-point, away from Γ, VASP relaxed 46 defect structures with PBEsol, and then, with r²SCAN, the best at each charge that the defect held. A relaxation stops, often at its first step in the second functional, once it is predicted to gain under 4 meV more in the first or 8 meV in the second, and that gain is counted. One that runs out of steps may have up to 50 meV left. The size correction (after Kumagai and Oba) uses a static permittivity of 7.2 to 7.8 by axis.", "The remaining notes are on the crystal's structure and ground state.", "The gap in r²SCAN is typically 20 to 30% too narrow, by our tests."], "caution": "Some of these results are doubtful; see the notes after them.", "structure": {"cell": {"a": 12.335, "b": 7.063, "c": 6.575}, "sites": [["Mg", "8b", 0.1598, 0.1744, 0], ["Zn", "4a", 0, 0.3483, 0.4813], ["Se", "8b", 0.1596, 0.1752, 0.6086], ["S", "4a", 0, 0.3472, 0.1233]], "relaxed_in": "r²SCAN", "starting_structure": "a calculated one from the Alexandria database"}, "values": {"stable_charges": null, "transition_levels": null, "formation_energy_with_fermi_level_at_valence_band_top_eV": null, "formation_energy_with_fermi_level_in_mid_gap_eV": null}, "ground_state": {"method": "r²SCAN", "program": "our DFT code", "energy_above_hull_meV_per_atom": 30, "magnetic_order": "none"}, "notes_on_the_results": {"notes": ["The band edges are HSE06's, by our DFT code, 3.5 eV apart. Aligned by the mean electrostatic potential, HSE06's valence-band top lies 0.38 eV below r²SCAN's, and its conduction-band bottom 0.04 eV above r²SCAN's, whose gap is 3.12 eV with the supercell's settings. Unless it is said below, a deep level stays put while those edges move, so its depth changes by that edge's shift.", "The defect's levels aren't settled, since at a charge of +4 the whole cell rearranged. Started from the same rearrangement, the perfect supercell gains nothing that matters in PBEsol, so the rearrangement is the defect's own, and reaches too far for this cell.", "The study goes on without counting those runs of the defect, so none of the numbers below is settled. That leaves no calculated state at a charge of +4, though one there may be stable. It may lie far lower, so any formation energy below may be far too high, and any charge beyond those that were calculated is a guess. As the Fermi level rises through the gap, the defect's charge goes from +2 to −1, then −2. (+2/−1) isn't settled: it comes out 0.79 eV above the valence-band top and 2.74 eV below the conduction-band bottom, but would move towards the trapped hole's level by as much as that one is too deep, divided by its change of charge. The crossing (+2/−2) doesn't depend on that, and lies 1.07 eV above the valence-band top. (−1/−2) lies 1.88 eV above the valence-band top and 1.65 eV below the conduction-band bottom: its hole traps itself on a single Se (one with 3 Mg neighbours). That comes from the closed shell's own orbital, counted from the band edge, which avoids the self-interaction that spreads such a carrier. This level moves with that edge, so HSE06's shift is no part of its depth.", "At a charge of −2, its 2 nearest S (at first 2.35 Å away) move about 0.05 Å outwards, and its 2 nearest Se (at first 2.46 Å away) move about 0.05 Å inwards. At a charge of +2, one Se atom nearby moves 3.0 Å, into the empty site, and then has 2 S at 2.44 to 2.55 Å and 1 Se at 2.49 Å. At a charge of −1 the defect has the trapped hole. 80% of its orbital is on one Se. The Se's 3 bonds to Mg, of 2.49 Å, lengthen by 0.12 Å. The Se moves 0.26 Å relative to those neighbours.", "Formation energy, not settled: 1.70 eV with the Fermi level in mid-gap (1.08 eV at the valence-band top and −1.72 eV at the conduction-band bottom), under the conditions of growth that favour the defect most, with a chemical potential, counted from the element at 0 K, of −1.67 eV for Zn, in equilibrium with solid MgSe from the Materials Project, solid ZnSe from the Materials Project and solid MgSe₂ from the Materials Project. Under the conditions that favour it least, it costs 1.67 eV more. Where the energy is below zero, the defect would form until it had moved the Fermi level. These energies put the crystal 30 meV per atom above its competing phases of other formulas, so it is taken as level with them, which narrows the chemical potentials' range or fixes them.", "At a charge of −1 the defect can capture an electron from the conduction-band bottom, which frees 1.65 eV. Its luminescence isn't settled, since its levels aren't, so these numbers are only for information. The atoms then move, by 3.7 amu^½ Å in mass-weighted distance, and give 0.54 eV to phonons, so the emission peaks at 1.11 eV. Of that relaxation, 0.14 eV is the correction for the cell's size, mostly for the ions' polarisation beyond it. The motion and its forces are only those within the cell. By the forces that set off that motion, the phonons' mean energy is 31 meV, and so the Huang–Rhys factor is 17. That makes the band 0.30 eV wide at half its height in the cold, and 0.41 eV at 300 K. The two states' parabolas cross 0.58 eV up, which is the classical barrier to capture without light. Any error in HSE06's gap passes into these energies.", "At a charge of +4 and +2 at least one starting structure didn't settle, or rearranged the whole cell, and is left out. At a charge of 0 or above, the vacancy's holes can bond the anions around it in many ways. So further starting structures brought those anions together, or moved one towards the empty site. The most promising new structures, if any, were also relaxed in r²SCAN, and count where it finds them clearly lower. A still lower one isn't ruled out.", "These further numbers aren't settled. A state at a charge of +4 isn't counted, since the whole cell rearranged. If it is counted, then by r²SCAN's own states, at +4, +3, +2, +1, 0, −1 and −2, without the trapped one, the uncounted state at a charge of +4 misses being stable by 1.23 eV.", "At a charge of +2 it has in effect become Se on Zn's site beside a vacancy of Se. No barrier to that change was calculated, so a plain vacancy may persist, with other levels. Only the nearest neighbours are listed, so longer bonds may be left out."], "on_the_method": {"known_error": "This sort of defect wasn't checked systematically, but donors' levels deeper than 0.1 eV were 0.4 eV from measured ones on average, and anion vacancies' 0.6 eV; formation energies were 0.5 eV off for Schottky and Frenkel pairs, nearly all in halides, and a like calculation of neutral oxygen vacancies was 0.8 eV off."}}, "run_times": {"this_property": ["Our DFT code, r²SCAN single point (12 atoms, 36 k-points): 10 s on 4 vCPUs (AMD EPYC).", "Our DFT code, HSE06 single point (12 atoms, 3×3×3 k-mesh): 38 s on 16 vCPUs (AMD EPYC).", "Our DFT code, r²SCAN single point with band energies (12 atoms, 64 k-points, bands at 4 k-points): 14 s on 4 vCPUs (AMD EPYC).", "Our DFT code, r²SCAN DFPT Γ-point phonons, permittivity and Born charges with their ground state (12 atoms, 36 k-points, further k-points of its own for the field's response): 40 s on 16 vCPUs (AMD EPYC).", "pydefect, finite-size charge corrections, 51 runs: 2 to 5 s each on 4 vCPUs (AMD EPYC), summing to 2.5 min.", "Its runs, timed or not, include those on the perfect crystal, and any on an element, but not those behind its hull of competing phases."]}}